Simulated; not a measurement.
{"formula": "ZrNbB2", "space_group": "Amm2", "property": "relaxed structure and formation energy", "method": {"name": "r²SCAN", "program": "dft", "known_error": "On alloys and other crystals with few anions or none in our tests, it missed measured formation enthalpies by 0.05 eV per atom and volumes by 1.5% on average. Its competing phases and elements may have used any of our builds. Put on one zero, their energies agreed within 0.13 meV per atom in nine of ten, but about one magnetic run in fifty ended in another state."}, "notes": ["A learned potential took the relaxation's first steps, and DFT finished it. No distortion of lower symmetry was looked for, except any that an order of spins or orbitals brings, so the crystal may be unstable against one.", "The hull is built from a list of measured and predicted phases of these elements, in the same method. Most of those were relaxed by a learned potential and then loosely by DFT, which in a few left the potential's cell as it was.", "In our tests the cohesive energies of 22 transition metals missed by 0.4 eV per atom on average, and a compound carries its elements' errors in proportion.", "The states at the Fermi level are averaged over about 0.1 eV.", "A label such as B1 counts that element's sites, in the structure's order.", "The formation energy is relative to ω-Zr (lower in r²SCAN than its usual form), bcc Nb and α-rhombohedral B.", "Our list of phases has no other structure of this formula, so none was compared.", "The relaxed crystal is itself among the listed phases, one from the Materials Project."], "structure": {"cell": {"a": 3.186, "b": 3.412, "c": 9.167}, "sites": [["Zr", "2a", 0, 0, 0], ["Nb", "2b", 0.5, 0, 0.2868], ["B", "2a", 0, 0, 0.7066], ["B", "2b", 0.5, 0, 0.6009]], "relaxed_in": "r²SCAN", "before_relaxation": {"source": "a calculated one from the Materials Project", "space_group": "Amm2", "cell": {"a": 3.193, "b": 3.427, "c": 9.184}, "sites": [["Zr", "2a", 0, 0, 0], ["Nb", "2b", 0.5, 0, 0.2866], ["B", "2a", 0, 0, 0.7065], ["B", "2b", 0.5, 0, 0.6004]]}}, "values": {"formation_energy_eV_per_atom": -0.783, "energy_above_hull_meV_per_atom": 46, "cohesive_energy_eV_per_atom": 6.91, "band_gap_eV": 0.0, "states_at_fermi_level_per_eV_per_atom": 0.35, "unenhanced_sommerfeld_coefficient_mJ_per_K2_per_mol_of_atoms": 0.82, "density_g_per_cm3": 6.86, "volume_Å3_per_atom": 12.45, "magnetic_order": "none", "dimensions_of_bonding": 3, "is_polar": true, "nearest_neighbours_Å": {"B–B": 1.86, "Nb–B": 2.41, "Zr–B": 2.51}, "neighbours": {"Zr": "7 B (4 at 2.51, 2 at 2.55 and 1 at 2.69 Å), 6 Nb (4 at 3.04 and 2 at 3.07 Å) and 4 Zr (2 at 3.19 and 2 at 3.41 Å)", "Nb": "7 B (2 at 2.41, 4 at 2.45 and 1 at 2.88 Å), 6 Zr (4 at 3.04 and 2 at 3.07 Å) and 4 Nb (2 at 3.19 and 2 at 3.41 Å)", "B1": "2 B at 1.86 Å (117° apart), 4 Nb at 2.45 Å and 3 Zr (2 at 2.55 and 1 at 2.69 Å)", "B2": "2 B at 1.86 Å (117° apart), 3 Nb (2 at 2.41 and 1 at 2.88 Å) and 4 Zr at 2.51 Å"}, "lowest_mixture_of_other_formulas": [{"formula": "ZrB2", "space_group": "P6/mmm", "share_of_atoms": 0.5, "formation_energy_eV_per_atom": -1.063, "structure_is_from": "the Materials Project"}, {"formula": "Nb3B2", "space_group": "P4/mbm", "share_of_atoms": 0.417, "formation_energy_eV_per_atom": -0.713, "structure_is_from": "the Materials Project"}, {"formula": "Zr", "share_of_atoms": 0.083}], "energy_above_that_mixture_meV_per_atom": 46}, "notes_on_the_results": {"notes": ["No lower state came from starting with parallel or opposed spins."]}, "run_times": {"relaxation_and_ground_state": ["The learned potential PET-MAD, first guess at the structure, which DFT may not use (4 atoms): 9 s on 4 vCPUs (Intel Xeon).", "r²SCAN single point, 8 runs (4 atoms): from 3 s (648 k-points, light settings) to 13 s (648 k-points, spin-polarised, light settings) on 4 vCPUs, summing to 59 s.", "r²SCAN single point, 4 runs (8 atoms, spin-polarised, light settings): from 5 s (320 k-points) to 8 s (336 k-points) on 16 vCPUs (AMD EPYC), summing to 26 s.", "r²SCAN relaxation (4 atoms, 768 k-points, 6 steps): 8 s on 4 vCPUs (AMD EPYC).", "r²SCAN relaxation (4 atoms, 4,160 k-points, 6 steps): 4 s on one H100 GPU.", "r²SCAN single point with band energies (4 atoms, 864 k-points, bands at 637 k-points): 10 s on 4 vCPUs (AMD EPYC).", "Together these used 13 vCPU-minutes and 4 s of an H100."]}}